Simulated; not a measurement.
{"formula": "InGaF4", "space_group": "C2/c", "property": "Bader charges", "method": {"name": "r²SCAN+rVV10, with Bader's analysis of the density", "program": "our DFT code", "known_error": "In our tests on over 100 crystals, our DFT code's and VASP's mean charges of an element differed by 0.01 e in the median, and by about 0.3 e at most, in perchlorates, where our DFT code's match a calculation with all the electrons."}, "notes": ["A Bader charge is not an oxidation state: in a salt it's usually smaller, and in an alloy it also counts how the atoms share the space.", "Our own script averages the atoms' charges, and gives any maximum of the density on a bond between two like atoms of a non-metal or metalloid to those atoms.", "The remaining notes are on the crystal's structure and ground state.", "The gap of a halide in r²SCAN+rVV10 is typically 25 to 35% too narrow, by our tests."], "structure": {"cell": {"a": 6.898, "b": 11.805, "c": 5.873, "beta": 112.34}, "sites": [["In", "4e", 0, 0.1294, 0.25], ["Ga", "4e", 0, 0.496, 0.25], ["F", "8f", 0.0044, 0.3939, 0.5088], ["F", "8f", 0.21, 0.007, 0.6207]], "relaxed_in": "r²SCAN+rVV10", "starting_structure": "a calculated one from the Alexandria database"}, "values": {"mean_charges_e": {"In": 0.93, "Ga": 2.18, "F": -0.78}, "mean_basin_volumes_Å3": {"In": 33.0, "Ga": 6.6, "F": 14.9}}, "ground_state": {"method": "r²SCAN+rVV10", "program": "our DFT code", "energy_above_hull_meV_per_atom": 62, "magnetic_order": "none"}, "notes_on_the_results": {"notes": ["The basins leave out 10% of the cell, where the density is under 0.001 electrons per bohr³.", "The remaining notes are on the crystal's structure and ground state.", "Another structure of this formula, one from OQMD in space group C2/c too but with its atoms arranged differently, lies 60 meV per atom below the crystal."]}, "run_times": {"this_property": ["Our DFT code, r²SCAN+rVV10 single point with Bader charges (12 atoms, 192 k-points): 10 s on 16 vCPUs (AMD EPYC)."]}}